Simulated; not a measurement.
{"formula": "Ce2HfNbN5", "space_group": "Cmc2_1", "property": "electric field gradients and quadrupole couplings", "method": {"name": "r²SCAN", "program": "dft", "known_error": "In our tests on 74 crystals, none a known magnet or with a U, 83 quadrupole couplings lay typically 10% from the measured ones, but small ones can be far off, and in four salts with nearly degenerate d orbitals Fe's Mössbauer splittings were mostly 1.6 to 3 times too large."}, "notes": ["The gradients are for atoms at rest. Vzz is the tensor's principal value of largest size. A coupling is the size of eQVzz/h, for the isotope's tabulated quadrupole moment Q (Stone, IAEA, INDC(NDS)-0833, 2021). A site's number counts its element's sites in the structure's order.", "Spin–orbit coupling is left out, which can move the gradients at and beside Ce and Hf. In our tests it moved some heavy elements' by next to nothing, and Bi's in Bi₂Se₃ by over half.", "The gradients are those of the magnetic state, whose order, uneven filling of the orbitals or slight distortion can give a site a gradient or an asymmetry that the structure's symmetry forbids. Where it makes a site's atoms differ, the largest is given. An NQR line leaves out the hyperfine field of that order, which would split it.", "The remaining notes are on the crystal's structure and ground state.", "r²SCAN leaves the 4f electron of trivalent Ce at the Fermi level, which can make an insulator a metal. A partly filled 4f shell has several states in r²SCAN, and a calculation can end in one that is up to 0.1 eV per atom above the lowest.", "r²SCAN can give a metal moments that are too large, or that the real one lacks, and can choose the wrong order."], "caution": "Some of these results are doubtful; see the notes after them.", "values": {"sites": {"Ce1": {"Vzz_1e21_V_per_m2": null}, "Ce2": {"Vzz_1e21_V_per_m2": null}, "Hf": {"Vzz_1e21_V_per_m2": 10.5, "asymmetry": 0.58, "isotope": "177Hf", "quadrupole_coupling_size_MHz": 853, "highest_NQR_line_MHz": 176}, "Nb": {"Vzz_1e21_V_per_m2": 5.77, "asymmetry": 0.48, "Vzz_axis": "at 73° to its shortest bond (to N)", "isotope": "93Nb", "quadrupole_coupling_size_MHz": 44.6, "highest_NQR_line_MHz": 7.3}, "N1": {"Vzz_1e21_V_per_m2": -2.03, "asymmetry": 0.65, "isotope": "14N", "quadrupole_coupling_size_MHz": 1.0, "highest_NQR_line_MHz": 0.915}, "N2": {"Vzz_1e21_V_per_m2": 1.34, "asymmetry": 0.24, "isotope": "14N", "quadrupole_coupling_size_MHz": 0.661, "highest_NQR_line_MHz": 0.536}, "N3": {"Vzz_1e21_V_per_m2": 1.28, "asymmetry": 0.52, "isotope": "14N", "quadrupole_coupling_size_MHz": 0.632, "highest_NQR_line_MHz": 0.557}, "N4": {"Vzz_1e21_V_per_m2": -2.99, "asymmetry": 0.27, "isotope": "14N", "quadrupole_coupling_size_MHz": 1.48, "highest_NQR_line_MHz": 1.21}, "N5": {"Vzz_1e21_V_per_m2": -1.1, "asymmetry": 0.85, "isotope": "14N", "quadrupole_coupling_size_MHz": 0.545, "highest_NQR_line_MHz": 0.524}}}, "structure": {"cell": {"a": 3.388, "b": 13.703, "c": 10.683}, "sites": [["Ce", "4a", 0, 0.1144, 0], ["Ce", "4a", 0, 0.1445, 0.4142], ["Hf", "4a", 0, 0.2187, 0.6934], ["Nb", "4a", 0, 0.483, 0.2333], ["N", "4a", 0, 0.056, 0.6512], ["N", "4a", 0, 0.2789, 0.0493], ["N", "4a", 0, 0.3096, 0.3194], ["N", "4a", 0, 0.3744, 0.6945], ["N", "4a", 0, 0.4955, 0.9112]], "relaxed_in": "r²SCAN", "starting_structure": "a calculated one from the Alexandria database"}, "ground_state": {"method": "r²SCAN", "program": "dft", "energy_above_hull_meV_per_atom": 37, "magnetic_order": "antiferromagnetic", "kind_of_order_is_decided_in_this_method": false}, "notes_on_the_results": {"notes": ["In 10²¹ V/m², Vzz comes out as −14.1 (asymmetry 0.36) at Ce1 and −14.2 (asymmetry 0.29) at Ce2. That isn't given as a value, since the f shell may be partly filled, and this calculation can't be relied on for which of its orbitals are filled.", "By Löwdin's projections, Nb's d orbitals hold 3.52 electrons, and dxy + dx²−y² − (dxz + dyz)/2 − dz² is +0.10, with z along the axis of Vzz. These counts move charge from anions to cations, so they compare only between sites with like neighbours, and to about 0.03 electron. A positive imbalance makes Vzz more positive, but uneven p orbitals, which aren't counted, often outweigh it.", "At Hf, N1, N2, N3, N4 and N5, a coarser mesh of k-points may change the gradient by up to a quarter, or by 0.04 × 10²¹ V/m² where it is small.", "Where the asymmetry is near 1, Vzz's sign and axis say little.", "The remaining notes are on the crystal's structure and ground state.", "The magnetic order is undecided, since the lowest states are too close to rank with confidence.", "The pattern of the opposed spins is in doubt, since the order that was lowest in rougher runs seems to lack a change of structure by which the ground state gained.", "A distortion to a lower symmetry shifts atoms by up to 0.02 Å, which is averaged out in the structure that is given.", "The ground state's bands, in r²SCAN, touch or overlap only slightly, and that functional can close a real gap."]}, "run_times": {"this_property": ["r²SCAN single point with electric field gradients, 2 runs (36 atoms, spin-polarised): 23 min (100 k-points) and 30 min (224 k-points) on 16 vCPUs.", "r²SCAN single point (36 atoms, 270 k-points, spin-polarised): 1.9 h on 16 vCPUs (Intel Xeon).", "Together these used 45 vCPU-hours."]}}